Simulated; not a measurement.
{"material": "amorphous SiO₂/largely crystalline HfO₂ with an oxide layer of 50% Ce and 50% W", "family": "dipole layers between amorphous silica and largely crystalline hafnia", "design": {"dopant": "Ce", "codopant": "W", "share": 50}, "added_cations_1e14_per_cm2": {"Ce": 3.63, "W": 3.63}, "method": "Learned potentials made this structure. NEP89 quenched the two films, and PET-MAD relaxed them, and then, with every mass set to 25 u, melted the middle of the stack at 5000 K, held it at 3200 K for 4.5 ps, cooled it to 1400 K in 9 ps and then to 100 K, and relaxed it. r²SCAN at 500 eV (PAW, Γ point, dipole correction) then relaxed it for up to 12 steps, towards 0.12 eV/Å. Atoms tagged 0 stayed where the potentials put them, and those tagged 2 moved as one body. The undoped stacks' and crystalline oxides' values were calculated beforehand in the DFT code, with the same PAW files. A threshold shift is the vacuum step of a blank, which is the same stack with a layer of HfO₂, less this stack's.", "check_against_measurements": "This method missed its check: for six elements, differences between mean shifts were 0.32 V off, where 0.25 was allowed and predicting no change gives 0.44. That supports a large change's direction, and not its size. The other quantities are unchecked. No measured shift was compared for Ce. No measured shift was compared for W.", "limits": "There is no silicon channel, gate metal or fixed charge, and the layer was put at the interface by hand. The potentials have no explicit long-range electrostatics. PET-MAD's energies favour large dipoles more than r²SCAN's do, so it probably exaggerates differences between layers. The slab's free faces can set its gap. The melt's height is fixed by an assumed volume for each oxide, which the added thickness mostly repeats.", "note": "This is one small glass. Its step scatters from glass to glass by 0.6 to 1.2 V, depending on the layer, so only the mean of many is a prediction. A state's shares are as the DFT code divides it among the atoms, and another division would give other shares.", "zero_of_the_shifts": "The blank only adds HfO₂ to HfO₂, which should shift nothing, yet its vacuum step lies 0.26 ± 0.05 V from that of the stack with no layer, for an unknown cause. So the zero of these shifts is unsure by about that much, and those from the blank were mostly more negative than the measured ones.", "threshold_shift_of_all_cells_V": {"mean": -0.465, "standard_error": 0.059, "cells": 124, "mean_from_the_stack_with_no_layer": -0.196}, "r2SCAN": {"vacuum_step_hafnia_less_silica_eV": -1.119, "slab_gap_eV": 0.994, "highest_filled_state_shares": {"Si": 0.0, "O": 0.96, "Hf": 0.04, "Ce": 0.0, "W": 0.0}, "lowest_empty_state_shares": {"Si": 0.0, "O": 0.03, "Hf": 0.0, "Ce": 0.96, "W": 0.0}, "threshold_shift_V": -0.508, "largest_force_left_eV_per_angstrom": 0.452, "dopants": {"Ce": {"effective_coordination_number": 4.72, "oxygen_bond_angstrom": 2.219, "share_of_its_oxygens_on_Si": 0.21, "share_of_its_oxygens_on_Hf": 0.42}, "W": {"effective_coordination_number": 4.92, "oxygen_bond_angstrom": 1.854, "share_of_its_oxygens_on_Si": 0.24, "share_of_its_oxygens_on_Hf": 0.43}}, "Si_O_Si_bridges": 42, "oxygens_on_one_Si": 12, "O_O_bonds": 0}, "structure_from_the_learned_potentials": {"cell_angstrom": [10.5, 10.5, 30.0], "elements": "Si Si O O Si O O Si O Si Si Si O O O O Si Si O O O O Si O O O O O Si O Si O O O O O Si O Si O Si O O O O O O O O O Si O Si Si Si Si O Si O O O O O Si Si O O O O O O Si O O O O O O Hf O O O O O Hf O O Hf O Hf O O Hf O O O Hf Hf O Hf Hf O O Hf O O O O Hf Hf O Hf Hf Hf O O O O Hf O O O O O O O Hf O Hf Hf O O Hf O O O O Hf Hf Hf O Hf O O Ce O W O O O Ce O O W O O O O O O O O Ce O O W O W O O Ce O", "tags": "1001111011100101110100101010010110101001110001111110100011100001001110101122122121122222211111211212222112122221212111122211111121222121212111221111111111111111111111111111", "positions_angstrom": [[4.347, 2.911, 13.121], [10.06, 7.42, 6.199], [2.42, 7.739, 7.337], [3.57, 8.06, 9.676], [8.211, 0.615, 11.932], [0.739, 3.573, 9.283], [6.44, 4.086, 10.448], [6.4, 3.985, 6.745], [5.634, 9.418, 10.233], [1.81, 1.533, 11.901], [6.211, 0.561, 13.918], [7.18, 6.887, 5.892], [9.618, 8.591, 7.25], [1.309, 0.609, 13.173], [2.889, 2.609, 8.261], [0.517, 9.395, 9.366], [10.407, 3.626, 10.64], [7.758, 4.313, 9.56], [6.654, 5.325, 5.802], [0.629, 2.634, 11.697], [2.307, 5.9, 5.541], [6.117, 7.909, 5.162], [5.145, 4.917, 10.941], [0.992, 3.598, 6.735], [4.021, 4.407, 9.901], [8.722, 7.001, 5.333], [9.702, 7.64, 10.753], [6.251, 1.048, 8.309], [8.091, 9.01, 7.615], [5.68, 1.98, 13.332], [3.432, 8.661, 8.187], [1.968, 0.717, 10.511], [1.208, 8.902, 11.776], [0.709, 1.144, 8.182], [8.889, 3.274, 10.133], [4.889, 4.062, 7.314], [9.226, 6.194, 11.245], [2.571, 5.163, 8.016], [4.986, 8.916, 5.787], [10.435, 5.106, 11.279], [1.537, 0.103, 9.083], [9.446, 10.182, 11.423], [0.806, 8.001, 5.294], [0.138, 6.085, 6.959], [6.625, 2.439, 6.164], [6.439, 7.696, 13.696], [7.289, 1.03, 10.661], [4.487, 6.274, 17.514], [0.736, 7.317, 13.815], [8.265, 5.786, 9.999], [4.758, 8.105, 10.79], [2.778, 10.134, 8.18], [10.395, 9.045, 10.788], [1.266, 2.675, 8.07], [3.678, 4.028, 8.381], [6.469, 0.862, 6.684], [5.349, 6.55, 10.853], [1.544, 9.972, 17.473], [7.17, 10.267, 12.855], [7.447, 4.266, 7.944], [7.717, 10.283, 6.628], [4.834, 8.659, 7.393], [3.55, 8.438, 5.1], [6.66, 0.019, 9.573], [1.484, 5.181, 6.79], [7.299, 7.582, 7.378], [3.266, 2.162, 12.157], [7.886, 9.551, 9.099], [4.952, 10.117, 14.235], [5.354, 0.035, 5.759], [4.256, 8.422, 12.281], [2.321, 7.546, 5.722], [1.205, 6.296, 18.947], [7.73, 8.956, 16.688], [3.631, 4.478, 24.849], [6.076, 7.972, 24.897], [2.612, 8.961, 14.586], [6.396, 6.22, 23.084], [7.513, 0.972, 23.364], [10.107, 9.55, 14.476], [3.675, 6.217, 22.888], [8.82, 1.742, 12.911], [4.663, 8.099, 20.927], [8.93, 9.72, 22.888], [7.513, 4.471, 23.37], [8.884, 7.972, 24.845], [3.63, 0.973, 24.84], [2.264, 7.969, 23.366], [6.071, 0.968, 24.889], [2.468, 2.732, 16.095], [8.479, 6.785, 18.352], [5.212, 8.171, 15.955], [6.497, 7.352, 17.376], [4.145, 5.601, 19.914], [8.877, 0.974, 24.841], [1.853, 4.657, 16.699], [0.811, 9.756, 20.828], [10.178, 6.22, 24.473], [1.988, 7.959, 21.238], [2.264, 4.471, 23.371], [4.929, 9.718, 24.468], [6.395, 2.722, 23.082], [1.15, 9.721, 23.086], [1.012, 4.215, 18.622], [6.632, 3.745, 18.298], [6.075, 4.467, 24.9], [2.272, 8.466, 17.32], [8.923, 2.725, 22.888], [4.926, 6.219, 24.476], [2.261, 0.972, 23.369], [3.674, 2.728, 22.89], [0.647, 6.269, 21.029], [7.516, 7.97, 23.37], [3.012, 1.645, 19.786], [1.145, 6.22, 23.079], [5.59, 8.622, 18.695], [4.616, 3.083, 19.661], [8.302, 2.709, 19.777], [8.218, 4.813, 19.215], [8.882, 4.478, 24.846], [3.677, 9.718, 22.884], [1.144, 2.721, 23.079], [9.935, 0.61, 20.891], [2.195, 0.745, 21.338], [7.139, 4.768, 21.166], [9.84, 4.796, 20.5], [10.217, 7.627, 18.142], [6.124, 1.33, 17.493], [10.176, 9.719, 24.475], [5.793, 6.296, 21.065], [0.826, 7.968, 24.896], [0.82, 0.972, 24.898], [4.926, 2.72, 24.475], [10.239, 8.143, 20.152], [0.824, 4.468, 24.896], [9.727, 4.222, 17.964], [3.633, 7.971, 24.838], [6.17, 9.546, 20.533], [10.175, 2.721, 24.473], [6.403, 1.878, 19.512], [2.027, 10.31, 19.053], [9.838, 2.537, 20.979], [6.4, 9.719, 23.076], [8.923, 6.222, 22.888], [9.905, 1.388, 14.741], [6.392, 5.987, 19.04], [4.841, 8.188, 14.167], [7.15, 7.857, 21.214], [3.624, 3.086, 14.541], [3.76, 6.658, 14.345], [2.146, 6.611, 15.759], [8.656, 6.307, 12.751], [2.36, 2.592, 18.11], [1.151, 9.065, 13.609], [0.017, 6.949, 16.246], [0.697, 2.833, 15.139], [9.019, 1.218, 16.963], [7.213, 0.712, 15.21], [1.839, 0.643, 16.405], [1.919, 4.838, 21.235], [6.924, 0.863, 21.239], [1.04, 2.701, 20.026], [8.713, 7.296, 14.627], [4.305, 3.76, 17.048], [7.472, 6.344, 15.85], [7.547, 0.264, 17.115], [4.76, 4.329, 12.413], [4.969, 4.589, 18.436], [7.466, 10.418, 18.973], [10.488, 9.552, 17.649], [3.528, 7.751, 19.194], [4.753, 0.523, 19.852]]}, "structure_after_r2SCAN": {"cell_angstrom": [10.5, 10.5, 30.0], "elements": "Si Si O O Si O O Si O Si Si Si O O O O Si Si O O O O Si O O O O O Si O Si O O O O O Si O Si O Si O O O O O O O O O Si O Si Si Si Si O Si O O O O O Si Si O O O O O O Si O O O O O O Hf O O O O O Hf O O Hf O Hf O O Hf O O O Hf Hf O Hf Hf O O Hf O O O O Hf Hf O Hf Hf Hf O O O O Hf O O O O O O O Hf O Hf Hf O O Hf O O O O Hf Hf Hf O Hf O O Ce O W O O O Ce O O W O O O O O O O O Ce O O W O W O O Ce O", "tags": "1001111011100101110100101010010110101001110001111110100011100001001110101122122121122222211111211212222112122221212111122211111121222121212111221111111111111111111111111111", "positions_angstrom": [[4.239, 3.129, 13.14], [10.06, 7.42, 6.199], [2.42, 7.739, 7.337], [3.546, 8.058, 9.665], [8.17, 0.588, 12.072], [0.721, 3.596, 9.267], [6.409, 4.079, 10.447], [6.4, 3.985, 6.745], [5.616, 9.426, 10.26], [1.78, 1.627, 11.86], [5.894, 0.665, 13.869], [7.18, 6.887, 5.892], [9.618, 8.591, 7.25], [1.292, 0.735, 13.155], [2.889, 2.609, 8.261], [0.459, 9.5, 9.409], [10.34, 3.622, 10.593], [7.718, 4.318, 9.553], [6.654, 5.325, 5.802], [0.505, 2.582, 11.621], [2.307, 5.9, 5.541], [6.117, 7.909, 5.162], [5.138, 4.965, 10.909], [0.992, 3.598, 6.735], [4.009, 4.423, 9.897], [8.722, 7.001, 5.333], [9.787, 7.584, 10.637], [6.251, 1.048, 8.309], [8.091, 9.01, 7.615], [5.514, 2.101, 13.252], [3.432, 8.661, 8.187], [2.049, 0.766, 10.511], [1.17, 8.954, 11.779], [0.709, 1.144, 8.182], [8.839, 3.256, 10.075], [4.889, 4.062, 7.314], [9.2, 6.215, 11.218], [2.571, 5.163, 8.016], [4.986, 8.916, 5.787], [10.346, 5.066, 11.306], [1.554, 0.132, 9.101], [9.315, 10.018, 11.576], [0.806, 8.001, 5.294], [0.138, 6.085, 6.959], [6.625, 2.439, 6.164], [6.276, 7.649, 13.719], [7.273, 0.96, 10.762], [3.563, 7.085, 17.679], [0.556, 7.539, 13.915], [8.219, 5.79, 9.996], [4.742, 8.093, 10.756], [2.778, 10.134, 8.18], [10.349, 9.038, 10.797], [1.266, 2.675, 8.07], [3.678, 4.028, 8.381], [6.469, 0.862, 6.684], [5.399, 6.577, 10.755], [1.299, 10.835, 17.416], [7.113, 10.386, 13.102], [7.447, 4.266, 7.944], [7.717, 10.283, 6.628], [4.834, 8.659, 7.393], [3.55, 8.438, 5.1], [6.656, 0.019, 9.596], [1.484, 5.181, 6.79], [7.299, 7.582, 7.378], [3.121, 2.427, 12.187], [7.876, 9.551, 9.103], [4.644, 10.18, 13.875], [5.354, 0.035, 5.759], [4.144, 8.298, 12.232], [2.321, 7.546, 5.722], [0.687, 7.162, 18.859], [7.713, 9.787, 17.129], [3.202, 5.459, 24.852], [5.647, 8.953, 24.899], [2.378, 9.239, 14.658], [5.966, 7.201, 23.087], [7.083, 1.953, 23.367], [9.922, 9.827, 14.361], [3.246, 7.198, 22.891], [8.844, 1.731, 12.989], [4.261, 9.08, 20.946], [8.5, 10.701, 22.89], [7.084, 5.452, 23.373], [8.454, 8.954, 24.848], [3.2, 1.954, 24.842], [1.835, 8.95, 23.369], [5.642, 1.949, 24.892], [2.264, 3.48, 16.04], [8.134, 7.621, 18.533], [5.129, 8.614, 15.881], [6.351, 8.322, 17.462], [3.76, 6.524, 20.045], [8.448, 1.955, 24.844], [1.32, 5.314, 16.536], [0.392, 10.742, 20.87], [9.748, 7.201, 24.476], [1.531, 8.91, 21.236], [1.835, 5.452, 23.373], [4.5, 10.699, 24.471], [5.965, 3.703, 23.085], [0.72, 10.702, 23.089], [0.516, 5.073, 18.475], [6.135, 4.674, 18.363], [5.646, 5.448, 24.903], [1.969, 9.33, 17.364], [8.494, 3.706, 22.891], [4.497, 7.2, 24.479], [1.832, 1.953, 23.372], [3.245, 3.709, 22.893], [0.245, 7.179, 20.962], [7.087, 8.951, 23.373], [2.56, 2.543, 19.738], [0.716, 7.201, 23.082], [5.178, 9.524, 18.629], [4.089, 4.018, 19.643], [7.866, 3.628, 19.842], [7.774, 5.699, 19.221], [8.452, 5.459, 24.849], [3.248, 10.699, 22.887], [0.715, 3.702, 23.082], [9.519, 1.596, 20.925], [1.763, 1.722, 21.326], [6.712, 5.746, 21.144], [9.408, 5.707, 20.49], [9.708, 8.696, 18.016], [5.799, 2.331, 17.449], [9.747, 10.701, 24.478], [5.397, 7.273, 21.085], [0.397, 8.949, 24.899], [0.391, 1.953, 24.9], [4.497, 3.702, 24.478], [9.918, 9.234, 19.938], [0.395, 5.449, 24.899], [9.213, 5.011, 17.924], [3.204, 8.952, 24.841], [5.755, 10.529, 20.529], [9.746, 3.702, 24.476], [5.993, 2.811, 19.502], [1.599, 11.219, 19.018], [9.457, 3.525, 21.005], [5.971, 10.7, 23.079], [8.494, 7.203, 22.89], [10.037, 1.662, 14.792], [5.873, 6.925, 18.941], [4.698, 8.271, 14.105], [6.744, 8.836, 21.198], [3.603, 3.392, 14.584], [3.558, 6.91, 14.548], [1.914, 7.315, 16.02], [8.594, 6.454, 12.696], [1.916, 3.374, 18.013], [0.979, 9.277, 13.577], [-0.282, 7.71, 16.32], [0.597, 3.311, 14.882], [8.517, 2.069, 16.643], [6.421, 0.854, 15.395], [1.76, 1.403, 16.289], [1.478, 5.781, 21.249], [6.441, 1.832, 21.258], [0.621, 3.655, 19.953], [8.591, 7.504, 14.564], [3.865, 4.694, 17.038], [7.378, 7.113, 16.048], [7.104, 1.137, 17.086], [4.733, 4.502, 12.411], [4.451, 5.504, 18.508], [7.011, 11.434, 19.01], [10.222, 10.562, 17.241], [3.097, 8.688, 19.263], [4.32, 1.454, 19.795]]}, "run_times": ["melt and quench of 2 cells with the learned potential PET-MAD, 64 runs (172 atoms): 3,196 to 5,453 s each on 4 vCPUs (AMD EPYC).", "r²SCAN relaxation, 128 runs (172 atoms): 432 to 8,788 s each on 16 vCPUs (AMD EPYC, Intel Xeon).", "HSE06 single point, 4 runs (172 atoms): 599 to 1,943 s each on 16 vCPUs (AMD EPYC, Intel Xeon)."]}